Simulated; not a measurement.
{"formula": "LiBiZnO4", "space_group": "Imma", "property": "electric field gradients and quadrupole couplings", "method": {"name": "r²SCAN", "program": "dft", "known_error": "In our tests on 74 crystals, 83 quadrupole couplings of various elements lay typically 10% from the measured ones, and within 25% four times in five, though small ones can be far off."}, "notes": ["The gradients are for atoms at rest. Vzz is the tensor's principal value of largest size. A coupling is the size of eQVzz/h, for the isotope's tabulated quadrupole moment Q (Stone, IAEA, INDC(NDS)-0833, 2021, and for Bi arXiv:2503.19488). A site's number counts its element's sites in the structure's order. The gradients are calculated with harder PAW data than usual, which can change the gradients at elements other than Bi by about a tenth.", "Spin–orbit coupling is left out, which can move the gradients at and beside Bi. In our tests it moved some heavy elements' by next to nothing, and Bi's in Bi₂Se₃ by over half.", "The remaining notes are on the crystal's structure and ground state.", "The gap of an oxide of Zn, Cd, In or tetravalent Sn in r²SCAN is often half the real one."], "caution": "Some of these results are doubtful; see the notes after them.", "structure": {"cell": {"a": 6.084, "b": 6.474, "c": 8.74}, "sites": [["Li", "4e", 0, 0.25, 0.6401], ["Bi", "4a", 0, 0, 0], ["Zn", "4c", 0.25, 0.25, 0.25], ["O", "8h", 0, 0.0244, 0.2339], ["O", "8i", 0.2354, 0.25, 0.0023]], "relaxed_in": "r²SCAN", "starting_structure": "a calculated one from the Alexandria database"}, "values": {"sites": {"Li": {"Vzz_1e21_V_per_m2": -0.014, "asymmetry": 0.22, "isotope": "7Li", "quadrupole_coupling_size_MHz": 0.014, "highest_NQR_line_MHz": 0.007}, "Bi": {"Vzz_1e21_V_per_m2": -38.0, "asymmetry": 0.67, "Vzz_axis": "towards a neighbouring O", "isotope": "209Bi", "quadrupole_coupling_size_MHz": 388, "highest_NQR_line_MHz": 62.2}, "Zn": {"Vzz_1e21_V_per_m2": 3.9, "asymmetry": 0.16, "isotope": "67Zn", "quadrupole_coupling_size_MHz": 11.5, "highest_NQR_line_MHz": 3.43}, "O1": {"Vzz_1e21_V_per_m2": 11.3, "asymmetry": 0.01, "isotope": "17O", "quadrupole_coupling_size_MHz": 6.98, "highest_NQR_line_MHz": 2.09}, "O2": {"Vzz_1e21_V_per_m2": -6.53, "asymmetry": 0.94, "isotope": "17O", "quadrupole_coupling_size_MHz": 4.04, "highest_NQR_line_MHz": 1.08}}}, "ground_state": {"method": "r²SCAN", "program": "dft", "energy_above_hull_meV_per_atom": 33, "magnetic_order": "none"}, "notes_on_the_results": {"notes": ["By Löwdin's projections, Bi's p orbital along the axis of Vzz holds 0.59 electrons, and the two across it 0.57 each on average. These counts move charge from anions to cations, so they compare only between sites with like neighbours, and to about 0.03 electron. In our tests an imbalance of under 0.2 electron followed the gradient poorly.", "Where the asymmetry is near 1, Vzz's sign and axis say little."]}, "run_times": {"this_property": ["r²SCAN single point with electric field gradients (14 atoms, 6×6×6 k-mesh, 800 eV cutoff): 43 s on 4 vCPUs (Intel Xeon).", "r²SCAN single point (14 atoms, 6×6×6 k-mesh): 22 s on 4 vCPUs (Intel Xeon).", "Together these used 4.3 vCPU-minutes."]}}